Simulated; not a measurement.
{"formula": "Mg2Pd5Pt5", "space_group": "C2/m", "property": "electric field gradients and quadrupole couplings", "method": {"name": "r²SCAN", "program": "dft", "known_error": "In our tests on 74 crystals, 83 quadrupole couplings of various elements lay typically 10% from the measured ones, and within 25% four times in five, though small ones can be far off."}, "notes": ["Spin–orbit coupling is left out, which can move the gradients at and beside Pt. In our tests it moved some heavy elements' by next to nothing, and Bi's in Bi₂Se₃ by over half."], "caution": "Some of these results are doubtful; see the notes after them.", "structure": {"cell": {"a": 11.747, "b": 3.933, "c": 8.761, "beta": 116.11}, "sites": [["Mg", "4i", 0.1578, 0, 0.4999], ["Pd", "2a", 0, 0, 0], ["Pd", "4i", 0.0833, 0, 0.7508], ["Pd", "4i", 0.2486, 0, 0.2549], ["Pt", "2d", 0, 0.5, 0.5], ["Pt", "4i", 0.3333, 0, 0.9997], ["Pt", "4i", 0.4123, 0, 0.7439]], "relaxed_in": "r²SCAN", "starting_structure": "a calculated one from the Alexandria database"}, "values": {"sites": null}, "ground_state": {"method": "r²SCAN", "program": "dft", "energy_above_hull_meV_per_atom": 63, "magnetic_order": "none"}, "notes_on_the_results": {"notes": ["The gradients are for atoms at rest. Vzz is the tensor's principal value of largest size, in 10²¹ V/m², and η its asymmetry. A site's number counts its element's sites in the structure's order. None is given as a value, since a gradient at Pt didn't settle.", "At Pt1, Vzz = −8.85 at 79° to its shortest bond (to Mg) and η = 0.95.", "The gradient at Pt2 didn't settle, since its Vzz of about −1.91 changes by 0.48 on a coarser mesh of k-points.", "At Pt3, Vzz = −4.17 at 47° to its shortest bond (to Pd) and η = 0.76.", "By Löwdin's projections, Pt1's d orbitals hold 9.16 electrons, and dxy + dx²−y² − (dxz + dyz)/2 − dz² is +0.15, with z along the axis of Vzz; Pt3's d orbitals hold 9.14 electrons, and dxy + dx²−y² − (dxz + dyz)/2 − dz² is +0.11, with z along the axis of Vzz. These counts move charge from anions to cations, so they compare only between sites with like neighbours, and to about 0.03 electron. A positive imbalance makes Vzz more positive, but uneven p orbitals, which aren't counted, often outweigh it.", "Vzz at other sites: Mg −0.42 (with η = 0.90, so of unsure sign), Pd1 −3.23, Pd2 +1.36, Pd3 +2.35 (with η = 0.90, so of unsure sign).", "At another element's site that isn't called unsure, a coarser mesh of k-points may change the gradient by up to a quarter, or by 0.04 × 10²¹ V/m² where it is small."]}, "run_times": {"this_property": ["r²SCAN single point with electric field gradients, 2 runs (12 atoms, 800 eV cutoff): 72 s (525 k-points) and 2.3 min (1,152 k-points) on 16 vCPUs (Intel Xeon).", "r²SCAN single point (12 atoms, 525 k-points): 39 s on 16 vCPUs (Intel Xeon).", "Together these used 66 vCPU-minutes."]}}